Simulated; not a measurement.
{"material": "amorphous In₃₀Al₂₈Sn₂₄Zn₁₈ oxide", "family": "amorphous oxide semiconductors", "design": {"base": "In", "second": "Zn", "second_percent": 18, "third": "Al", "third_percent": 28, "fourth": "Sn", "fourth_percent": 24}, "nominal_atomic_percent": {"Al": 11.07, "In": 11.86, "O": 60.47, "Sn": 9.49, "Zn": 7.11}, "method": "The learned potential PET-MAD-S 1.6 cooled 6 melts of about 99 atoms (starting temperature 3500 to 4300 K) at 76 to 95 K/ps, with its pressure corrected to DFT's, to 45% of their starting temperature, and then to 300 K in a few ps. r²SCAN+rVV10 then relaxed each glass's atoms and volume at 0 K. Springs kept the hot anions from pairing. So fast a quench leaves more disorder than a real glass has, and the composition may really crystallise or unmix. VASP then calculated the cells in r²SCAN+rVV10 at one k-point, without spin. A cell counts as relaxed if no force is over 0.15 eV/Å. A learned potential proposes how the ions follow a strain or a field, and directions in which it slides are pinned. That can leave one cell's modulus a fifth too high. The moduli are Voigt's averages, an upper bound. Neighbours are counted within 1.32 times the cation's usual distance to its three nearest anions, and their means are over the cations. The mean bond length averages each kind of bond's median. The formation energy is from the elements' crystals and molecules, whose runs had their own cutoff and k-meshes, with no correction. The electrons' responses are plain r²SCAN's. ε∞ is from our DFT code, by perturbation theory on a 3×3×3 mesh, with the cells as VASP had relaxed them. The ions' part of κ is VASP's, with Born charges from a finite field at one k-point. The spectrum is VASP's, of independent electrons on a 3×3×3 mesh, with the empty bands raised by HSE06's shift. Tauc's line is fitted where α is 30,000 to 200,000 per cm, and no gap is given where it ends well below the cells' lowest transitions. The index is at 633 nm, from our DFT code's ε∞, with that spectrum's dispersion.", "check_against_measurements": {"summary": "Against measurements on dense films and bulk glasses of oxides and oxynitrides, this method's mean error, and its root-mean-square error in a change, were: density 1% low and 5% (45 cases); Young's modulus 18% low and 21% (29 cases); index 1% high and 3% (34 cases); dielectric constant κ 3% low and 37% (76 cases); Tauc gap 13% low and 23% (31 cases, and 1 with no value). Over amorphous materials of all sorts, they were 1% high and 2% for 50 bond lengths, and 1% high and 13% for 53 coordination numbers. No formation energy or thermal conductivity was compared. Those cases had ε∞ from VASP's finite field at one k-point, so the index and κ with our DFT code's ε∞ haven't been compared with measurements.", "properties": {"density": {"bar": "met", "least_change_taken_as_resolved": "12%"}, "Young's modulus": {"bar": "missed, with an error in a change of 21% (23% among films), against a bar of 11% and 64% for predicting no change", "least_change_taken_as_resolved": "26%"}, "refractive index": {"bar": "missed, with an error in a change of 4.1% among films, against a bar of 3.5% and 19% for predicting no change", "least_change_taken_as_resolved": "7%"}, "dielectric constant κ": {"bar": "missed, with an error in a change of 37% (45% among films), against a bar of 15% and 90% for predicting no change", "least_change_taken_as_resolved": "57%"}, "mean bond length": {"bar": "missed, with an error in a change of 2.7% among films, against a bar of 2% and 22% for predicting no change", "least_change_taken_as_resolved": "4%"}, "mean coordination number": {"bar": "missed, with an error in a change of 13% (15% among films), against a bar of 10% and 69% for predicting no change", "least_change_taken_as_resolved": "17%"}}}, "density_g_per_cm3": {"mean": 5.696, "standard_error": 0.054, "cells": 6}, "youngs_modulus_gpa": {"mean": 115.2, "standard_error": 3.776, "cells": 6}, "refractive_index": {"mean": 2.01, "standard_error": 0.019, "cells": 4}, "static_dielectric_constant": {"mean": 14.084, "standard_error": 0.53, "cells": 4}, "mean_coordination": {"mean": 5.167, "standard_error": 0.041, "cells": 6}, "mean_bond_length_angstrom": {"mean": 2.022, "standard_error": 0.006, "cells": 6}, "formation_energy_ev_per_atom": {"mean": -2.134, "standard_error": 0.012, "cells": 6}, "reuss_lower_bound_on_youngs_modulus_gpa": 101.174, "neighbours": {"Al": {"O": {"number": 4.591, "median_distance_angstrom": 1.803}}, "In": {"O": {"number": 5.657, "median_distance_angstrom": 2.161}}, "O": {"Al": {"number": 0.846, "median_distance_angstrom": 1.803}, "In": {"number": 1.106, "median_distance_angstrom": 2.161}, "Sn": {"number": 0.911, "median_distance_angstrom": 2.067}, "Zn": {"number": 0.514, "median_distance_angstrom": 2.005}}, "Sn": {"O": {"number": 5.821, "median_distance_angstrom": 2.067}}, "Zn": {"O": {"number": 4.381, "median_distance_angstrom": 2.005}}}, "notes_on_the_results": {"remarks": ["HSE06's highest filled and lowest empty levels at Γ, which may be a defect's, lie 2.86, 2.44, 2.93, 2.51 eV apart in the cells. It puts the six levels on each side of the gap 1.16 eV further apart, on average, than r²SCAN does.", "No Tauc gap is given, since the fitted line ends below the cells' lowest transitions.", "The cells' own indices are 2.009, 2.039, 1.956, 2.036, and those cells' mean density is 5.725 g/cm³."]}, "run_times": ["r²SCAN response to a field in our DFT code, 4 runs (96 to 104 atoms): 23 to 27 s each on one H100."]}